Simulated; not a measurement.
{"material": "amorphous Ga₀.₉Y₀.₁O₁.₅ on monolayer WSe₂", "family": "amorphous insulators on monolayer channels", "design": {"channel": "WSe2", "host": "Ga", "guest": "Y", "share": 0.1, "nitrogen": 0}, "what": "one periodic stack of amorphous Ga₀.₉Y₀.₁O₁.₅ and monolayer WSe₂, with two interfaces", "formula": "Ga52W12Y6H8O91Se24", "method": "A stack is periodic, with one perfect trigonal prismatic sheet of 12 formula units between the two faces of a film of the insulator. The film was melted and quenched alone by the learned potential PET-MAD, with every mass set to 25 u, and four hydrogens on each face, which extra anions balance (two H₂O in an oxide). Restraints kept it within 21 Å, the anions apart, and each hydrogen on an anion near its face. That potential, with D3's dispersion, laid the sheet on the film and set the stack's height. Then r²SCAN+rVV10 relaxed its atoms for up to about eight steps at Γ, and r²SCAN at one other k-point lined up the sheet and the film's middle by the potentials at their atoms. The insulator's edges are medians over 6 cells of the glass alone, which PET-MAD quenched and r²SCAN relaxed. They are from PBE0 with 1/ε∞ of exact exchange, in one snapshot of PET-MAD's zero-point and 300 K vibrations. The sheet is cut from the 2H crystal, as r²SCAN+rVV10 relaxes that. Its edges are the free sheet's in HSE06, each moved as spin–orbit coupling moves r²SCAN's. The code is our DFT code, but for the crystal, the spin–orbit shifts and the glass's ε∞, which are VASP's.", "check_against_measurements": {"summary": "This method failed its check, against 20 barriers for holes by photoemission on MoS₂ and WS₂ of one or more layers. A change of insulator was 1.31 eV off (root mean square), where 0.5 was allowed and predicting no change gives 1.28. The values were 1.0 eV off, and the worst, one each of TiO₂ and ZnO, 2.5 eV. Three changes of channel on silica were 0.95 eV off, against 0.57. Six conduction edges by internal photoemission were from 0.4 eV too low to 1.4 eV too high. These figures are from before hydrogen was tethered to the anions in the melt. The channel's gap, which the barrier for electrons subtracts, is unchecked, as are the density, the permittivity and the bonds.", "properties": {}}, "caveats": ["The barriers rest on the dipoles of the film's faces, which the potential and the assumed amount of hydrogen set, and the standard errors leave that out. The potential feels no long-range field, and nothing keeps a film unpolarised. So a stack's barriers are for the film's middle, between faces whose own can differ by 2 eV. An insulator that is grown on a sheet may meet it quite differently, and its screening of the sheet's gap isn't included.", "A stack has a gap if r²SCAN gives it over 0.3 eV at its one k-point. The others are averaged in, and the mean is unsound if they are the majority.", "By our own rule, a cell is partly crystallised if its cations' strongest Bragg peak is over half a perfect crystal's. Glassy ones have 0.15 to 0.4 of it, and some lie between.", "The hybrid's gaps of these glasses can miss those of real films by about 2 eV either way. Silica's is 9.9 eV against a measured 8.9 (Afanas'ev and Stesmans, 2000).", "The quick quench leaves defects in some films, such as molecules of water, or silicon with under four anions."], "this_stack": {"electron_barrier_ev": -0.496, "hole_barrier_ev": 3.607, "r2scan_gap_at_one_k_point_ev": 1.49}, "mean_of_all_stacks": {"electron_barrier_ev": -0.143, "hole_barrier_ev": 3.255, "percent_with_a_gap": 100.0}, "partly_crystallised": false, "strongest_bragg_peak_of_the_cations": 0.198, "closest_pair_across_without_hydrogen": {"atoms": "Se–O", "angstrom": 2.91}, "hydrogens_on_no_anion": 0, "quench_ps": 15.3, "structure_from_learned_potential": {"lattice_angstrom": [[11.424, 0.0, 0.0], [-5.712, 9.894, 0.0], [0.0, 0.0, 25.818]], "sites_fractional": [["W", 0.1437, 0.6608, 0.073], ["Se", 0.8099, 0.3265, 0.0092], ["Se", 0.8092, 0.3271, 0.1369], ["W", 0.3107, 0.9936, 0.0722], ["Se", 0.9777, 0.6624, 0.0094], ["Se", 0.9769, 0.661, 0.1376], ["W", 0.1444, 0.1614, 0.0727], ["Se", 0.8112, 0.8278, 0.0084], ["Se", 0.8108, 0.8277, 0.136], ["W", 0.3099, 0.4938, 0.0731], ["Se", 0.9775, 0.1612, 0.0086], ["Se", 0.9779, 0.1611, 0.1374], ["W", 0.4776, 0.8278, 0.0729], ["Se", 0.143, 0.4937, 0.0087], ["Se", 0.1433, 0.494, 0.1374], ["W", 0.4769, 0.3269, 0.0728], ["Se", 0.144, 0.9946, 0.0081], ["Se", 0.1453, 0.9952, 0.1369], ["W", 0.6434, 0.6606, 0.0725], ["Se", 0.3111, 0.3279, 0.0086], ["Se", 0.3107, 0.3276, 0.1373], ["W", 0.8103, 0.9947, 0.0728], ["Se", 0.4764, 0.6605, 0.0085], ["Se", 0.477, 0.6603, 0.1372], ["W", 0.6426, 0.159, 0.0729], ["Se", 0.3106, 0.8264, 0.0082], ["Se", 0.3107, 0.8277, 0.1372], ["W", 0.8105, 0.4947, 0.0729], ["Se", 0.4775, 0.1608, 0.008], ["Se", 0.4758, 0.1591, 0.1364], ["W", 0.9785, 0.8286, 0.0731], ["Se", 0.6442, 0.494, 0.0083], ["Se", 0.6428, 0.4937, 0.137], ["W", 0.977, 0.3272, 0.073], ["Se", 0.6439, 0.9938, 0.0082], ["Se", 0.6439, 0.9935, 0.1376], ["O", 0.3093, 0.4841, 0.8043], ["Ga", 0.8045, 0.9952, 0.564], ["O", 0.3078, 0.0626, 0.7498], ["O", 0.8058, 0.9315, 0.3884], ["O", 0.9214, 0.0307, 0.3064], ["O", 0.8752, 0.9367, 0.8184], ["Ga", 0.004, 0.2982, 0.5817], ["O", 0.3538, 0.9696, 0.2789], ["O", 0.8552, 0.953, 0.496], ["O", 0.0506, 0.3955, 0.743], ["O", 0.3351, 0.7495, 0.7753], ["Ga", 0.2255, 0.8948, 0.5161], ["O", 0.38, 0.2852, 0.8399], ["O", 0.972, 0.6621, 0.621], ["O", 0.1206, 0.7749, 0.397], ["Ga", 0.2858, 0.6224, 0.8281], ["O", 0.7625, 0.9866, 0.6384], ["Ga", 0.4548, 0.8093, 0.5201], ["O", 0.6511, 0.2229, 0.3144], ["O", 0.8189, 0.1822, 0.5441], ["O", 0.9377, 0.5042, 0.92], ["Ga", 0.3052, 0.5717, 0.6159], ["Ga", 0.0029, 0.8497, 0.3967], ["Ga", 0.9002, 0.5296, 0.5714], ["O", 0.8712, 0.7253, 0.3505], ["O", 0.9187, 0.7419, 0.4542], ["O", 0.8846, 0.1033, 0.7331], ["O", 0.0731, 0.0727, 0.6728], ["O", 0.8348, 0.5881, 0.7343], ["Ga", 0.7204, 0.5201, 0.4777], ["Ga", 0.796, 0.1897, 0.3106], ["O", 0.0134, 0.4593, 0.5551], ["Y", 0.5201, 0.0987, 0.7178], ["O", 0.8112, 0.6066, 0.5374], ["O", 0.4456, 0.2852, 0.5854], ["Ga", 0.5172, 0.0367, 0.3176], ["O", 0.6396, 0.3456, 0.8839], ["Ga", 0.5288, 0.836, 0.7923], ["O", 0.162, 0.2427, 0.3509], ["O", 0.2847, 0.8817, 0.584], ["Ga", 0.157, 0.5708, 0.5081], ["O", 0.0831, 0.7059, 0.293], ["O", 0.6716, 0.0409, 0.452], ["O", 0.58, 0.0112, 0.7915], ["Ga", 0.049, 0.9994, 0.276], ["Ga", 0.2255, 0.3255, 0.4498], ["O", 0.8458, 0.8153, 0.7044], ["O", 0.893, 0.228, 0.8334], ["Y", 0.2149, 0.2084, 0.6097], ["Y", 0.682, 0.2056, 0.8317], ["Ga", 0.8879, 0.9852, 0.6853], ["Ga", 0.7341, 0.8885, 0.3186], ["O", 0.3268, 0.5027, 0.4496], ["O", 0.5876, 0.1907, 0.423], ["O", 0.9579, 0.8412, 0.2413], ["O", 0.3011, 0.0848, 0.6442], ["O", 0.6577, 0.6221, 0.4422], ["Ga", 0.0515, 0.0849, 0.4969], ["O", 0.5145, 0.2703, 0.24], ["Ga", 0.211, 0.38, 0.7461], ["Ga", 0.8996, 0.7993, 0.521], ["Ga", 0.4993, 0.009, 0.435], ["O", 0.2189, 0.6569, 0.65], ["Ga", 0.9084, 0.6964, 0.283], ["O", 0.8347, 0.4287, 0.8124], ["O", 0.4543, 0.7448, 0.8591], ["O", 0.5009, 0.6885, 0.6288], ["Ga", 0.2292, 0.1307, 0.3738], ["Ga", 0.9133, 0.707, 0.6827], ["O", 0.75, 0.6136, 0.8628], ["O", 0.5967, 0.491, 0.7806], ["O", 0.595, 0.9137, 0.5637], ["Ga", 0.9456, 0.1103, 0.8028], ["Ga", 0.2486, 0.3318, 0.2863], ["Ga", 0.4059, 0.0755, 0.5932], ["O", 0.131, 0.2288, 0.7963], ["O", 0.0366, 0.2179, 0.4526], ["O", 0.5481, 0.7701, 0.4703], ["O", 0.7278, 0.5547, 0.2697], ["O", 0.4332, 0.4462, 0.2816], ["O", 0.6795, 0.7868, 0.2485], ["O", 0.4657, 0.5156, 0.8879], ["Ga", 0.583, 0.6064, 0.2738], ["O", 0.4082, 0.9304, 0.3715], ["O", 0.2325, 0.2421, 0.518], ["O", 0.0824, 0.9422, 0.5257], ["O", 0.3723, 0.8816, 0.4804], ["Ga", 0.6184, 0.3678, 0.2937], ["O", 0.1149, 0.5456, 0.8482], ["Ga", 0.7034, 0.4083, 0.7484], ["Y", 0.5179, 0.5455, 0.7129], ["O", 0.6138, 0.7008, 0.3375], ["Ga", 0.3842, 0.2399, 0.7718], ["O", 0.1879, 0.3882, 0.6075], ["Ga", 0.9868, 0.4085, 0.8099], ["O", 0.4685, 0.8803, 0.688], ["O", 0.1339, 0.9609, 0.3346], ["O", 0.5213, 0.5477, 0.54], ["Ga", 0.4961, 0.5878, 0.4747], ["Y", 0.7801, 0.7357, 0.7917], ["O", 0.1702, 0.4033, 0.2487], ["Ga", 0.561, 0.4426, 0.8528], ["O", 0.552, 0.3706, 0.4744], ["Ga", 0.4051, 0.2596, 0.5127], ["O", 0.894, 0.2759, 0.6396], ["O", 0.1031, 0.7054, 0.5094], ["O", 0.3961, 0.1824, 0.3424], ["O", 0.0045, 0.1301, 0.5694], ["Ga", 0.5994, 0.3865, 0.6247], ["O", 0.3343, 0.3277, 0.7214], ["O", 0.6195, 0.4361, 0.3608], ["Ga", 0.631, 0.6611, 0.5888], ["O", 0.3152, 0.6432, 0.5462], ["O", 0.6602, 0.0018, 0.307], ["O", 0.1068, 0.8256, 0.6906], ["O", 0.0681, 0.0285, 0.4187], ["Ga", 0.1826, 0.0097, 0.6991], ["O", 0.0692, 0.4996, 0.4478], ["Ga", 0.7345, 0.2133, 0.5994], ["Ga", 0.3292, 0.7071, 0.7079], ["O", 0.3713, 0.0841, 0.5225], ["Ga", 0.3634, 0.1394, 0.2695], ["Ga", 0.8944, 0.2607, 0.7101], ["O", 0.5943, 0.7371, 0.7617], ["O", 0.8845, 0.2193, 0.3722], ["Ga", 0.0101, 0.6285, 0.4433], ["O", 0.7373, 0.3757, 0.5892], ["O", 0.5652, 0.1049, 0.6253], ["Ga", 0.2285, 0.8583, 0.3373], ["Ga", 0.6942, 0.6209, 0.3739], ["Y", 0.8347, 0.2707, 0.4488], ["Ga", 0.7142, 0.9082, 0.4482], ["O", 0.8986, 0.2801, 0.2559], ["Ga", 0.5098, 0.2899, 0.4042], ["O", 0.3221, 0.541, 0.699], ["Ga", 0.1589, 0.7712, 0.6307], ["Ga", 0.9724, 0.1172, 0.3781], ["O", 0.5503, 0.2431, 0.7827], ["O", 0.7453, 0.2585, 0.7343], ["Ga", 0.8122, 0.4995, 0.8772], ["O", 0.3303, 0.2412, 0.4296], ["O", 0.1568, 0.3175, 0.9084], ["O", 0.6481, 0.562, 0.6414], ["O", 0.5764, 0.3273, 0.691], ["O", 0.8316, 0.4694, 0.4461], ["Ga", 0.2553, 0.3371, 0.8515], ["O", 0.794, 0.8158, 0.5756], ["Ga", 0.5726, 0.8805, 0.6347], ["O", 0.2103, 0.1533, 0.2565], ["H", 0.12, 0.7032, 0.2596], ["H", 0.845, 0.2734, 0.226], ["H", 0.0719, 0.3571, 0.2522], ["H", 0.7569, 0.8056, 0.2268], ["H", 0.0217, 0.5366, 0.9002], ["H", 0.4867, 0.6842, 0.8716], ["H", 0.4851, 0.5237, 0.9244], ["H", 0.0678, 0.298, 0.8976]]}, "structure_after_r2scan": {"lattice_angstrom": [[11.424, 0.0, 0.0], [-5.712, 9.894, 0.0], [0.0, 0.0, 25.818]], "sites_fractional": [["W", 0.1177, 0.6489, 0.0742], ["Se", 0.784, 0.3157, 0.0103], ["Se", 0.7841, 0.3164, 0.1388], ["W", 0.2847, 0.9826, 0.0734], ["Se", 0.9519, 0.6513, 0.01], ["Se", 0.9522, 0.6507, 0.1394], ["W", 0.1197, 0.1509, 0.0739], ["Se", 0.7857, 0.8169, 0.0093], ["Se", 0.7862, 0.8173, 0.137], ["W", 0.2848, 0.4829, 0.0746], ["Se", 0.9526, 0.1511, 0.0092], ["Se", 0.9528, 0.1498, 0.1388], ["W", 0.4522, 0.8167, 0.0743], ["Se", 0.1187, 0.4829, 0.0095], ["Se", 0.1182, 0.4832, 0.1393], ["W", 0.4524, 0.3163, 0.0746], ["Se", 0.1186, 0.9839, 0.0088], ["Se", 0.1203, 0.9847, 0.1384], ["W", 0.618, 0.6493, 0.074], ["Se", 0.2873, 0.3175, 0.0098], ["Se", 0.2859, 0.3167, 0.1393], ["W", 0.7854, 0.9845, 0.0738], ["Se", 0.451, 0.6495, 0.0097], ["Se", 0.4521, 0.6496, 0.1392], ["W", 0.6171, 0.1484, 0.0746], ["Se", 0.2848, 0.8151, 0.0093], ["Se", 0.2848, 0.8164, 0.1386], ["W", 0.7852, 0.4844, 0.0745], ["Se", 0.4521, 0.15, 0.0091], ["Se", 0.4491, 0.147, 0.1384], ["W", 0.9536, 0.8178, 0.0742], ["Se", 0.6186, 0.4829, 0.0094], ["Se", 0.6178, 0.4834, 0.1392], ["W", 0.9523, 0.3169, 0.0743], ["Se", 0.6182, 0.9835, 0.0093], ["Se", 0.6188, 0.9829, 0.1393], ["O", 0.3133, 0.4842, 0.8038], ["Ga", 0.8116, 0.9986, 0.5635], ["O", 0.3226, 0.0701, 0.746], ["O", 0.8084, 0.9312, 0.3905], ["O", 0.9307, 0.0387, 0.3105], ["O", 0.8803, 0.9375, 0.8168], ["Ga", 0.0106, 0.3018, 0.581], ["O", 0.36, 0.9776, 0.2779], ["O", 0.8656, 0.9613, 0.4957], ["O", 0.0563, 0.3972, 0.7424], ["O", 0.3434, 0.7505, 0.775], ["Ga", 0.2317, 0.8976, 0.5152], ["O", 0.3852, 0.2871, 0.8379], ["O", 0.9814, 0.6692, 0.6204], ["O", 0.1252, 0.7758, 0.3955], ["Ga", 0.2904, 0.6228, 0.828], ["O", 0.7687, 0.9857, 0.6375], ["Ga", 0.4583, 0.8122, 0.5203], ["O", 0.6581, 0.2284, 0.311], ["O", 0.8242, 0.1872, 0.5431], ["O", 0.9361, 0.4888, 0.9193], ["Ga", 0.3096, 0.5743, 0.6155], ["Ga", 0.0089, 0.8514, 0.3959], ["Ga", 0.9067, 0.5339, 0.5721], ["O", 0.8782, 0.7288, 0.3494], ["O", 0.9216, 0.7441, 0.4528], ["O", 0.8872, 0.1037, 0.7322], ["O", 0.0789, 0.0756, 0.6732], ["O", 0.8384, 0.5887, 0.7336], ["Ga", 0.723, 0.5196, 0.4788], ["Ga", 0.8025, 0.1939, 0.3107], ["O", 0.02, 0.4643, 0.5557], ["Y", 0.532, 0.0988, 0.7189], ["O", 0.8187, 0.6095, 0.537], ["O", 0.4529, 0.2823, 0.5849], ["Ga", 0.5229, 0.043, 0.3168], ["O", 0.6426, 0.3476, 0.8843], ["Ga", 0.5359, 0.8368, 0.7929], ["O", 0.1813, 0.2616, 0.3576], ["O", 0.2951, 0.8819, 0.582], ["Ga", 0.161, 0.5725, 0.5078], ["O", 0.0893, 0.7141, 0.2904], ["O", 0.6743, 0.0407, 0.4529], ["O", 0.5883, 0.0127, 0.7923], ["Ga", 0.0544, 0.0072, 0.2768], ["Ga", 0.2253, 0.3333, 0.4301], ["O", 0.8531, 0.8166, 0.704], ["O", 0.8957, 0.2279, 0.8322], ["Y", 0.2207, 0.2118, 0.6098], ["Y", 0.6845, 0.2047, 0.836], ["Ga", 0.894, 0.9862, 0.6851], ["Ga", 0.7395, 0.8932, 0.3203], ["O", 0.3322, 0.5044, 0.4457], ["O", 0.5947, 0.1889, 0.4182], ["O", 0.9598, 0.8512, 0.2421], ["O", 0.2941, 0.0751, 0.6389], ["O", 0.6585, 0.6173, 0.442], ["Ga", 0.0652, 0.0945, 0.4979], ["O", 0.5174, 0.2782, 0.2392], ["Ga", 0.2164, 0.3811, 0.7455], ["Ga", 0.9054, 0.8027, 0.5197], ["Ga", 0.5032, 0.0083, 0.4337], ["O", 0.2278, 0.663, 0.6497], ["Ga", 0.914, 0.7034, 0.281], ["O", 0.8365, 0.4268, 0.8118], ["O", 0.4592, 0.7428, 0.8591], ["O", 0.5053, 0.691, 0.6255], ["Ga", 0.2366, 0.1311, 0.3746], ["Ga", 0.9236, 0.7101, 0.6834], ["O", 0.7573, 0.6147, 0.8621], ["O", 0.6006, 0.4885, 0.7807], ["O", 0.6005, 0.9194, 0.5629], ["Ga", 0.9487, 0.111, 0.8018], ["Ga", 0.2614, 0.3448, 0.2882], ["Ga", 0.4138, 0.0803, 0.5913], ["O", 0.1337, 0.2285, 0.7947], ["O", 0.0439, 0.2192, 0.4507], ["O", 0.5532, 0.7699, 0.4719], ["O", 0.7343, 0.5615, 0.2691], ["O", 0.4442, 0.4551, 0.2838], ["O", 0.6824, 0.7953, 0.2506], ["O", 0.4725, 0.5188, 0.8881], ["Ga", 0.5924, 0.615, 0.2745], ["O", 0.4108, 0.9339, 0.37], ["O", 0.2359, 0.2364, 0.522], ["O", 0.0877, 0.9423, 0.5244], ["O", 0.3761, 0.8805, 0.4786], ["Ga", 0.6255, 0.3745, 0.2922], ["O", 0.1184, 0.5486, 0.8462], ["Ga", 0.7111, 0.4078, 0.749], ["Y", 0.5247, 0.5454, 0.713], ["O", 0.6229, 0.7045, 0.339], ["Ga", 0.3984, 0.2462, 0.7699], ["O", 0.193, 0.3921, 0.6069], ["Ga", 0.9902, 0.4087, 0.8095], ["O", 0.4784, 0.8824, 0.6878], ["O", 0.1408, 0.9652, 0.3342], ["O", 0.5268, 0.5425, 0.5375], ["Ga", 0.4972, 0.587, 0.4737], ["Y", 0.7862, 0.7364, 0.7917], ["O", 0.1809, 0.4254, 0.2588], ["Ga", 0.565, 0.4438, 0.8534], ["O", 0.563, 0.3611, 0.4755], ["Ga", 0.4057, 0.2602, 0.5109], ["O", 0.9003, 0.276, 0.6386], ["O", 0.1091, 0.708, 0.5075], ["O", 0.4022, 0.1877, 0.3425], ["O", 0.0082, 0.1325, 0.57], ["Ga", 0.6033, 0.3856, 0.6256], ["O", 0.3397, 0.3297, 0.7201], ["O", 0.6284, 0.4387, 0.3604], ["Ga", 0.6326, 0.6588, 0.5869], ["O", 0.3204, 0.6434, 0.5448], ["O", 0.666, 0.0063, 0.3098], ["O", 0.1161, 0.8284, 0.6912], ["O", 0.0761, 0.0303, 0.418], ["Ga", 0.1908, 0.0137, 0.698], ["O", 0.0732, 0.499, 0.4477], ["Ga", 0.7407, 0.2167, 0.5994], ["Ga", 0.3382, 0.7097, 0.7076], ["O", 0.3779, 0.085, 0.5199], ["Ga", 0.3689, 0.1463, 0.269], ["Ga", 0.9018, 0.263, 0.7091], ["O", 0.5999, 0.7372, 0.7614], ["O", 0.888, 0.2214, 0.3732], ["Ga", 0.015, 0.63, 0.4423], ["O", 0.7458, 0.3807, 0.5913], ["O", 0.5711, 0.1085, 0.6252], ["Ga", 0.2336, 0.8608, 0.3354], ["Ga", 0.7031, 0.6229, 0.3742], ["Y", 0.8334, 0.2715, 0.4488], ["Ga", 0.7185, 0.9091, 0.4507], ["O", 0.9089, 0.2821, 0.2566], ["Ga", 0.5184, 0.2927, 0.4039], ["O", 0.33, 0.5437, 0.698], ["Ga", 0.1692, 0.7786, 0.6303], ["Ga", 0.9699, 0.1136, 0.3822], ["O", 0.5598, 0.242, 0.7837], ["O", 0.7521, 0.2625, 0.7304], ["Ga", 0.8169, 0.4995, 0.8776], ["O", 0.3385, 0.2457, 0.4306], ["O", 0.1611, 0.3172, 0.9072], ["O", 0.6478, 0.5609, 0.6402], ["O", 0.5777, 0.3294, 0.6924], ["O", 0.8365, 0.4726, 0.4458], ["Ga", 0.2572, 0.3342, 0.8501], ["O", 0.7937, 0.8144, 0.5724], ["Ga", 0.5794, 0.8824, 0.6335], ["O", 0.2158, 0.1651, 0.261], ["H", 0.1245, 0.7023, 0.2579], ["H", 0.8585, 0.2813, 0.2264], ["H", 0.0822, 0.3714, 0.2577], ["H", 0.754, 0.8176, 0.2253], ["H", 0.024, 0.5303, 0.9019], ["H", 0.4906, 0.682, 0.8725], ["H", 0.4914, 0.5262, 0.9247], ["H", 0.0709, 0.297, 0.8979]]}, "definitions": "The barrier for holes is the channel's valence edge less the insulator's, and that for electrons is the insulator's conduction edge less the channel's. By our own rule, the glass's valence edge passes over one filled level for every 20 anions, which in oxides usually puts it 0.2 to 0.7 eV under the highest, and with nitrogen can put it further. Its conduction edge passes over up to as many empty levels that are spread over fewer than ten atoms.", "run_times": ["r²SCAN and HSE06 on the channel in our DFT code, 2 runs (3 to 12 atoms): 24 to 45 s each on 16 vCPUs (AMD EPYC, Intel Xeon).", "melt, quench and vibrations of the glass with PET-MAD, 6 runs (120 atoms): 2,027 to 2,249 s each on 4 vCPUs (AMD EPYC).", "r²SCAN relaxation of the glass in our DFT code, 6 runs (120 atoms): 120 to 262 s each on 16 vCPUs (AMD EPYC).", "levels of the glass in our DFT code, once with HSE06 and twice with dielectric-dependent PBE0, 6 runs (120 atoms): 415 to 576 s each on 16 vCPUs (AMD EPYC, Intel Xeon).", "melt and quench of the film with PET-MAD, 16 runs (157 atoms): 1,183 to 3,235 s each on 4 vCPUs (AMD EPYC, Intel Xeon).", "relaxation of the sheet on the film with PET-MAD and D3, 16 runs (193 atoms): 450 to 908 s each on 4 vCPUs (AMD EPYC).", "r²SCAN+rVV10 relaxation of the stack in our DFT code, 16 runs (193 atoms): 82 to 272 s each on 16 vCPUs (AMD EPYC, Intel Xeon)."]}